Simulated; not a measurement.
{"series": "recombinative desorption, as the site's atoms change (reaction: CH₃* + H* → CH₄(g); crystal: GaAs; face: (110); cover of the other sites: none; site: two bonded surface atoms)", "what_changes": "the site's atoms", "about": "These values are gathered from the members' own records, and the series may have further members that aren't given here. A pair of members is compared in the methods that have both. The methods disagree on it if two put it in opposite orders, each by more than any stated margin, and it's otherwise too close to tell if one is within that margin. Signs are counted likewise. A percentage is null where the mean size is within the margin. Agreement between methods doesn't show that they're right.", "quantities": [{"quantity": "the barrier from the lowest earlier minimum on the surface to the saddle, in eV", "methods_and_checks": ["Plane-wave PAW DFT on slabs in the DFT code, with no zero-point terms. A learned potential proposed the structures, r²SCAN+rVV10 converged them, and any other method is a single point on those. This sort of step missed our check against measurements. Against 6 measured barriers to the desorption of H₂ from Si, Ge and diamond, and of HCl and HBr from Ge, with zero-point terms added and the lowest of our mechanisms for each, r²SCAN+rVV10 was off by 0.33 eV on average (15% of their mean size), and too high in 4. On the same structures the error was 0.34 eV (15%) in HSE06-D3(BJ), 0.43 eV (19%) in rev-vdW-DF2, 0.49 eV (21%) in RPBE. Of 8 differences over 0.3 eV between those cases, r²SCAN+rVV10 had the right sign in 8, and was off by 0.63 eV (39%) on average. Most of the references rest on desorption peaks with an assumed prefactor, and are uncertain by about 15%. The largest misses, on diamond, are each for one mechanism. RPBE has no dispersion term, so can put a state that dispersion binds, as it does a large adsorbed molecule, far too high. The methods' agreement is therefore also counted without it."], "members": [{"member": "at two bonded surface atoms (Al–CH₃ and As–H)", "note": "Its own record lists a doubt.", "r²SCAN+rVV10": 1.42, "HSE06-D3(BJ)": 1.5, "rev-vdW-DF2": 1.34, "RPBE": 1.37, "ωB97M-V": 1.72}, {"member": "at two bonded surface atoms (Ga–CH₃ and As–H)", "note": "Its own record lists a doubt.", "r²SCAN+rVV10": 1.54, "HSE06-D3(BJ)": 1.62, "rev-vdW-DF2": 1.45, "RPBE": 1.48, "ωB97M-V": 1.81}, {"member": "at two bonded surface atoms (Ga–CH₃ and Bi–H)", "r²SCAN+rVV10": 0.87, "HSE06-D3(BJ)": 0.95, "rev-vdW-DF2": 0.81, "RPBE": 0.82, "ωB97M-V": 1.17}, {"member": "at two bonded surface atoms (Ga–CH₃ and N–H)", "r²SCAN+rVV10": 2.02, "HSE06-D3(BJ)": 2.09, "rev-vdW-DF2": 1.97, "RPBE": 2.01, "ωB97M-V": 2.26}, {"member": "at two bonded surface atoms (Ga–CH₃ and P–H)", "note": "Its own record lists a doubt.", "r²SCAN+rVV10": 1.85, "HSE06-D3(BJ)": 1.93, "rev-vdW-DF2": 1.78, "RPBE": 1.81, "ωB97M-V": 2.11}, {"member": "at two bonded surface atoms (Ga–CH₃ and Sb–H)", "r²SCAN+rVV10": 1.22, "HSE06-D3(BJ)": 1.31, "rev-vdW-DF2": 1.14, "RPBE": 1.17, "ωB97M-V": 1.52}, {"member": "at two bonded surface atoms (In–CH₃ and As–H)", "note": "Its own record lists a doubt.", "r²SCAN+rVV10": 1.57, "HSE06-D3(BJ)": 1.65, "rev-vdW-DF2": 1.48, "RPBE": 1.52, "ωB97M-V": 1.85}], "agreement": {"margin": 0.03, "all methods but RPBE": {"on_each_member's_sign": {"agree": 7, "disagree": 0}, "on_each_pair's_order": {"agree": 20, "disagree": 0, "too_close_to_tell": 1}}, "all methods": {"on_each_member's_sign": {"agree": 7, "disagree": 0}, "on_each_pair's_order": {"agree": 20, "disagree": 0, "too_close_to_tell": 1}}, "HSE06-D3(BJ) against r²SCAN+rVV10": {"on_each_member's_sign": {"agree": 7, "disagree": 0}, "on_each_pair's_order": {"agree": 20, "disagree": 0, "too_close_to_tell": 1}, "mean_difference": 0.08, "mean_absolute_difference_as_percent_of_the_mean_size": 5.3, "mean_absolute_difference_in_changes_between_members_as_percent_of_their_mean_size": 1.2}, "rev-vdW-DF2 against r²SCAN+rVV10": {"on_each_member's_sign": {"agree": 7, "disagree": 0}, "on_each_pair's_order": {"agree": 20, "disagree": 0, "too_close_to_tell": 1}, "mean_difference": -0.0743, "mean_absolute_difference_as_percent_of_the_mean_size": 5.0, "mean_absolute_difference_in_changes_between_members_as_percent_of_their_mean_size": 3.9}, "ωB97M-V against r²SCAN+rVV10": {"on_each_member's_sign": {"agree": 7, "disagree": 0}, "on_each_pair's_order": {"agree": 20, "disagree": 0, "too_close_to_tell": 1}, "mean_difference": 0.279, "mean_absolute_difference_as_percent_of_the_mean_size": 18.6, "mean_absolute_difference_in_changes_between_members_as_percent_of_their_mean_size": 6.0}, "RPBE against r²SCAN+rVV10": {"on_each_member's_sign": {"agree": 7, "disagree": 0}, "on_each_pair's_order": {"agree": 20, "disagree": 0, "too_close_to_tell": 1}, "mean_difference": -0.0443, "mean_absolute_difference_as_percent_of_the_mean_size": 3.0, "mean_absolute_difference_in_changes_between_members_as_percent_of_their_mean_size": 3.5}}}, {"quantity": "the largest rise on the whole way from the reactants to the products, any desorption included, in eV", "methods_and_checks": ["Plane-wave PAW DFT on slabs in the DFT code, with no zero-point terms. A learned potential proposed the structures, r²SCAN+rVV10 converged them, and any other method is a single point on those. This sort of step missed our check against measurements. Against 6 measured barriers to the desorption of H₂ from Si, Ge and diamond, and of HCl and HBr from Ge, with zero-point terms added and the lowest of our mechanisms for each, r²SCAN+rVV10 was off by 0.33 eV on average (15% of their mean size), and too high in 4. On the same structures the error was 0.34 eV (15%) in HSE06-D3(BJ), 0.43 eV (19%) in rev-vdW-DF2, 0.49 eV (21%) in RPBE. Of 8 differences over 0.3 eV between those cases, r²SCAN+rVV10 had the right sign in 8, and was off by 0.63 eV (39%) on average. Most of the references rest on desorption peaks with an assumed prefactor, and are uncertain by about 15%. The largest misses, on diamond, are each for one mechanism. RPBE has no dispersion term, so can put a state that dispersion binds, as it does a large adsorbed molecule, far too high. The methods' agreement is therefore also counted without it."], "members": [{"member": "at two bonded surface atoms (Al–CH₃ and As–H)", "note": "Its own record lists a doubt.", "r²SCAN+rVV10": 1.42, "HSE06-D3(BJ)": 1.5, "rev-vdW-DF2": 1.34, "RPBE": 1.37, "ωB97M-V": 1.72}, {"member": "at two bonded surface atoms (Ga–CH₃ and As–H)", "note": "Its own record lists a doubt.", "r²SCAN+rVV10": 1.54, "HSE06-D3(BJ)": 1.62, "rev-vdW-DF2": 1.45, "RPBE": 1.48, "ωB97M-V": 1.81}, {"member": "at two bonded surface atoms (Ga–CH₃ and Bi–H)", "r²SCAN+rVV10": 0.87, "HSE06-D3(BJ)": 0.95, "rev-vdW-DF2": 0.81, "RPBE": 0.82, "ωB97M-V": 1.17}, {"member": "at two bonded surface atoms (Ga–CH₃ and N–H)", "r²SCAN+rVV10": 2.02, "HSE06-D3(BJ)": 2.09, "rev-vdW-DF2": 1.97, "RPBE": 2.01, "ωB97M-V": 2.26}, {"member": "at two bonded surface atoms (Ga–CH₃ and P–H)", "note": "Its own record lists a doubt.", "r²SCAN+rVV10": 1.85, "HSE06-D3(BJ)": 1.93, "rev-vdW-DF2": 1.78, "RPBE": 1.81, "ωB97M-V": 2.11}, {"member": "at two bonded surface atoms (Ga–CH₃ and Sb–H)", "r²SCAN+rVV10": 1.22, "HSE06-D3(BJ)": 1.31, "rev-vdW-DF2": 1.14, "RPBE": 1.17, "ωB97M-V": 1.52}, {"member": "at two bonded surface atoms (In–CH₃ and As–H)", "note": "Its own record lists a doubt.", "r²SCAN+rVV10": 1.57, "HSE06-D3(BJ)": 1.65, "rev-vdW-DF2": 1.48, "RPBE": 1.52, "ωB97M-V": 1.85}], "agreement": {"margin": 0.03, "all methods but RPBE": {"on_each_member's_sign": {"agree": 7, "disagree": 0}, "on_each_pair's_order": {"agree": 20, "disagree": 0, "too_close_to_tell": 1}}, "all methods": {"on_each_member's_sign": {"agree": 7, "disagree": 0}, "on_each_pair's_order": {"agree": 20, "disagree": 0, "too_close_to_tell": 1}}, "HSE06-D3(BJ) against r²SCAN+rVV10": {"on_each_member's_sign": {"agree": 7, "disagree": 0}, "on_each_pair's_order": {"agree": 20, "disagree": 0, "too_close_to_tell": 1}, "mean_difference": 0.08, "mean_absolute_difference_as_percent_of_the_mean_size": 5.3, "mean_absolute_difference_in_changes_between_members_as_percent_of_their_mean_size": 1.2}, "rev-vdW-DF2 against r²SCAN+rVV10": {"on_each_member's_sign": {"agree": 7, "disagree": 0}, "on_each_pair's_order": {"agree": 20, "disagree": 0, "too_close_to_tell": 1}, "mean_difference": -0.0743, "mean_absolute_difference_as_percent_of_the_mean_size": 5.0, "mean_absolute_difference_in_changes_between_members_as_percent_of_their_mean_size": 3.9}, "ωB97M-V against r²SCAN+rVV10": {"on_each_member's_sign": {"agree": 7, "disagree": 0}, "on_each_pair's_order": {"agree": 20, "disagree": 0, "too_close_to_tell": 1}, "mean_difference": 0.279, "mean_absolute_difference_as_percent_of_the_mean_size": 18.6, "mean_absolute_difference_in_changes_between_members_as_percent_of_their_mean_size": 6.0}, "RPBE against r²SCAN+rVV10": {"on_each_member's_sign": {"agree": 7, "disagree": 0}, "on_each_pair's_order": {"agree": 20, "disagree": 0, "too_close_to_tell": 1}, "mean_difference": -0.0443, "mean_absolute_difference_as_percent_of_the_mean_size": 3.0, "mean_absolute_difference_in_changes_between_members_as_percent_of_their_mean_size": 3.5}}}, {"quantity": "the reaction energy, in eV", "methods_and_checks": ["Plane-wave PAW DFT on slabs in the DFT code, with no zero-point terms. A learned potential proposed the structures, r²SCAN+rVV10 converged them, and any other method is a single point on those. This sort of step missed our check against measurements. Against 6 measured barriers to the desorption of H₂ from Si, Ge and diamond, and of HCl and HBr from Ge, with zero-point terms added and the lowest of our mechanisms for each, r²SCAN+rVV10 was off by 0.33 eV on average (15% of their mean size), and too high in 4. On the same structures the error was 0.34 eV (15%) in HSE06-D3(BJ), 0.43 eV (19%) in rev-vdW-DF2, 0.49 eV (21%) in RPBE. Of 8 differences over 0.3 eV between those cases, r²SCAN+rVV10 had the right sign in 8, and was off by 0.63 eV (39%) on average. Most of the references rest on desorption peaks with an assumed prefactor, and are uncertain by about 15%. The largest misses, on diamond, are each for one mechanism. RPBE has no dispersion term, so can put a state that dispersion binds, as it does a large adsorbed molecule, far too high. The methods' agreement is therefore also counted without it."], "members": [{"member": "at two bonded surface atoms (Al–CH₃ and As–H)", "note": "Its own record lists a doubt.", "r²SCAN+rVV10": 0.12, "HSE06-D3(BJ)": 0.18, "rev-vdW-DF2": 0.0, "RPBE": -0.39, "ωB97M-V": 0.19}, {"member": "at two bonded surface atoms (Ga–CH₃ and As–H)", "note": "Its own record lists a doubt.", "r²SCAN+rVV10": -0.15, "HSE06-D3(BJ)": -0.09, "rev-vdW-DF2": -0.29, "RPBE": -0.69, "ωB97M-V": -0.09}, {"member": "at two bonded surface atoms (Ga–CH₃ and Bi–H)", "r²SCAN+rVV10": -0.79, "HSE06-D3(BJ)": -0.74, "rev-vdW-DF2": -0.9, "RPBE": -1.33, "ωB97M-V": -0.72}, {"member": "at two bonded surface atoms (Ga–CH₃ and N–H)", "r²SCAN+rVV10": 0.91, "HSE06-D3(BJ)": 0.99, "rev-vdW-DF2": 0.75, "RPBE": 0.41, "ωB97M-V": 1.01}, {"member": "at two bonded surface atoms (Ga–CH₃ and P–H)", "note": "Its own record lists a doubt.", "r²SCAN+rVV10": 0.19, "HSE06-D3(BJ)": 0.25, "rev-vdW-DF2": 0.06, "RPBE": -0.33, "ωB97M-V": 0.24}, {"member": "at two bonded surface atoms (Ga–CH₃ and Sb–H)", "r²SCAN+rVV10": -0.45, "HSE06-D3(BJ)": -0.38, "rev-vdW-DF2": -0.58, "RPBE": -0.99, "ωB97M-V": -0.37}, {"member": "at two bonded surface atoms (In–CH₃ and As–H)", "note": "Its own record lists a doubt.", "r²SCAN+rVV10": -0.4, "HSE06-D3(BJ)": -0.34, "rev-vdW-DF2": -0.5, "RPBE": -0.85, "ωB97M-V": -0.31}], "agreement": {"margin": 0.03, "all methods but RPBE": {"on_each_member's_sign": {"agree": 6, "disagree": 0, "too_close_to_tell": 1}, "on_each_pair's_order": {"agree": 21, "disagree": 0}}, "all methods": {"on_each_member's_sign": {"agree": 5, "disagree": 2}, "on_each_pair's_order": {"agree": 21, "disagree": 0}}, "HSE06-D3(BJ) against r²SCAN+rVV10": {"on_each_member's_sign": {"agree": 7, "disagree": 0}, "on_each_pair's_order": {"agree": 21, "disagree": 0}, "mean_difference": 0.0629, "mean_absolute_difference_as_percent_of_the_mean_size": 14.6, "mean_absolute_difference_in_changes_between_members_as_percent_of_their_mean_size": 1.6}, "rev-vdW-DF2 against r²SCAN+rVV10": {"on_each_member's_sign": {"agree": 6, "disagree": 0, "too_close_to_tell": 1}, "on_each_pair's_order": {"agree": 21, "disagree": 0}, "mean_difference": -0.127, "mean_absolute_difference_as_percent_of_the_mean_size": 29.6, "mean_absolute_difference_in_changes_between_members_as_percent_of_their_mean_size": 3.6}, "ωB97M-V against r²SCAN+rVV10": {"on_each_member's_sign": {"agree": 7, "disagree": 0}, "on_each_pair's_order": {"agree": 21, "disagree": 0}, "mean_difference": 0.0743, "mean_absolute_difference_as_percent_of_the_mean_size": 17.3, "mean_absolute_difference_in_changes_between_members_as_percent_of_their_mean_size": 3.2}, "RPBE against r²SCAN+rVV10": {"on_each_member's_sign": {"agree": 5, "disagree": 2}, "on_each_pair's_order": {"agree": 21, "disagree": 0}, "mean_difference": -0.514, "mean_absolute_difference_as_percent_of_the_mean_size": 119.6, "mean_absolute_difference_in_changes_between_members_as_percent_of_their_mean_size": 5.5}}}]}